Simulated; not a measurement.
{"formula": "MnGaSe3", "space_group": "C2/m", "property": "effective masses", "method": {"name": "r²SCAN+rVV10 without spin–orbit coupling or phonons, as the bare bands' conductivity masses, averaged over each edge's carriers at 300 K", "program": "The DFT code and BoltzTraP2 26.3.1"}, "notes": ["The layers lie in the ab plane.", "A carrier's mass is the harmonic mean over directions.", "The distance to the next band is the least at one k-point, among the states within 0.1 eV of the edge.", "The moments are held in their order, which a real crystal may have lost at 300 K. Another order, even of nearly the same energy, can halve or double a heavy mass.", "The remaining notes are on the crystal's structure and ground state.", "r²SCAN+rVV10 can choose the wrong magnetic order, or give one to a crystal that really has none."], "caution": "Some of these results are doubtful; see the notes after them.", "values": {"electron_mass_mₑ": 4.4, "electron_masses_by_direction_mₑ": {"along b": 2.9, "at 18° from [10−1]": 4.1, "at 3° from [101]": 11}, "electron_mass_within_layers_mₑ": 4.0, "electron_density_of_states_mass_mₑ": 7.3, "effective_density_of_conduction_states_at_300_K_per_cm3": 5e+20, "distance_to_the_next_conduction_band_of_its_spin_eV": 0.0, "hole_mass_mₑ": 0.84, "hole_masses_by_direction_mₑ": {"at 15° from [10−1]": 0.39, "along [101]": 1.4, "along b": 3.7}, "hole_mass_within_layers_mₑ": 1.2, "hole_density_of_states_mass_mₑ": 1.2, "effective_density_of_valence_states_at_300_K_per_cm3": 3.5e+19, "distance_to_the_next_valence_band_of_its_spin_eV": 0.22}, "structure": {"cell": {"a": 13.051, "b": 3.671, "c": 10.048, "beta": 95.28}, "sites": [["Mn", "4i", 0.1491, 0, 0.4129], ["Ga", "4i", 0.4334, 0, 0.1969], ["Se", "4i", 0.1391, 0, 0.9196], ["Se", "4i", 0.3533, 0, 0.4199], ["Se", "4i", 0.382, 0, 0.7547]], "relaxed_in": "r²SCAN+rVV10", "starting_structure": "a calculated one from the Alexandria database"}, "ground_state": {"method": "r²SCAN+rVV10", "program": "dft", "energy_above_hull_meV_per_atom": 90, "magnetic_order": "antiferromagnetic"}, "notes_on_the_results": {"notes": ["The gap of these bands, 0.21 eV, is well under HSE06's, 0.47, but HSE06 can overstate the gaps of such compounds, so either may be the nearer.", "The real crystal may be a metal, without these band edges.", "The magnetic cell is twice as large as the crystal's primitive cell. That folds the bands, so the next band can be the same one, brought from another wavevector.", "The remaining notes are on the crystal's structure and ground state.", "Another structure of this formula, one built by analogy with a form of GaCrSe₃, in space group Pnma, lies 56 meV per atom below the crystal.", "Calculated moments can open a gap as narrow as this crystal's in one that is really a metal, as r²SCAN's do in TaSe₂, though a real gap may also be wider."], "on_the_method": {"known_error": "We have no test on magnets or on bands as narrow as its electrons', whose masses depend strongly on the functional, and whose real carriers often hop as small polarons."}}, "run_times": {"this_property": ["r²SCAN+rVV10 single point with band energies, 7 runs (20 atoms, 80 k-points, spin-polarised): from 19 s (bands at 1 k-point) to 3.7 min (bands at 320 k-points) on 16 vCPUs (Intel Xeon), summing to 14 min.", "BoltzTraP2, band interpolation and Boltzmann transport (20 atoms, 8 bands, 582 irreducible k-points): 38 s on 4 vCPUs (AMD EPYC).", "Together these used 3.7 vCPU-hours."]}}